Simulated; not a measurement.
{"formula": "BaBr2", "space_group": "P-62m", "property": "infrared spectrum", "method": {"name": "r²SCAN+rVV10, from the harmonic vibrations at Γ and the Born charges, with the response to a field in r²SCAN", "program": "dft", "known_error": "In our tests of r²SCAN on 200 measured infrared and Raman lines of 41 crystals, half of the frequencies were within 1.6% and nine in ten within 7%, soft ones worst, but no intensity was compared with a measurement."}, "notes": ["By symmetry, the optical modes are 2A1′ + 2E″, seen in Raman spectra alone; 3A2″, seen in infrared spectra alone; 6E′, seen in both Raman and infrared spectra; and A1″ + 2A2′, seen in neither.", "Only a few kinds of bond are examined in naming a mode's motion, so it may also stretch others.", "The lines are at their harmonic, transverse frequencies. Stability away from Γ wasn't calculated. Intensities are areas, averaged over directions and for a mole of the formula as it's written. A relative one has the largest as 100, and is null where symmetry forbids the line. Brackets give the direction of the field that is absorbed. Only the main shares of the kinetic energy are given.", "The remaining notes are on the crystal's structure and ground state.", "The gap of a halide in r²SCAN+rVV10 is typically 25 to 35% too narrow, by our tests."], "caution": "Some of these results are doubtful; see the notes after them.", "values": {"infrared_active_lines": 9, "strongest_line_cm-1": 126, "its_intensity_km_per_mol": 66.5, "total_intensity_km_per_mol": 285, "highest_polar_longitudinal_frequency_cm-1": 164, "lines": [{"frequency_cm-1": 43, "symmetry": "A1″", "relative_intensity": null, "raman_active": false, "kinetic_energy": "Ba 100%"}, {"frequency_cm-1": 44, "symmetry": "A2″ (∥ c)", "relative_intensity": 28, "raman_active": false, "kinetic_energy": "Ba 79%, Br 21%"}, {"frequency_cm-1": 63, "symmetry": "E′ (⊥ c)", "relative_intensity": 57, "raman_active": true, "kinetic_energy": "Br 87%", "motion": "stretches Ba–Br"}, {"frequency_cm-1": 69, "symmetry": "A2′", "relative_intensity": null, "raman_active": false, "kinetic_energy": "Br 100%"}, {"frequency_cm-1": 79, "symmetry": "E′ (⊥ c)", "relative_intensity": 0, "raman_active": true, "kinetic_energy": "Ba 71%, Br 29%"}, {"frequency_cm-1": 80, "symmetry": "E″", "relative_intensity": null, "raman_active": true, "kinetic_energy": "Br 100%"}, {"frequency_cm-1": 82, "symmetry": "A1′", "relative_intensity": null, "raman_active": true, "kinetic_energy": "Br 100%"}, {"frequency_cm-1": 89, "symmetry": "A2″ (∥ c)", "relative_intensity": 74, "raman_active": false, "kinetic_energy": "Br 70%, Ba 30%", "motion": "stretches Ba–Br"}, {"frequency_cm-1": 92, "symmetry": "E′ (⊥ c)", "relative_intensity": 96, "raman_active": true, "kinetic_energy": "Br 69%, Ba 31%", "motion": "stretches Ba–Br"}, {"frequency_cm-1": 96, "symmetry": "E′ (⊥ c)", "relative_intensity": 6, "raman_active": true, "kinetic_energy": "Ba 86%"}, {"frequency_cm-1": 100, "symmetry": "E″", "relative_intensity": null, "raman_active": true, "kinetic_energy": "Br 100%"}, {"frequency_cm-1": 116, "symmetry": "A2′", "relative_intensity": null, "raman_active": false, "kinetic_energy": "Br 100%"}, {"frequency_cm-1": 126, "symmetry": "E′ (⊥ c)", "relative_intensity": 100, "raman_active": true, "kinetic_energy": "Br 72%, Ba 28%"}, {"frequency_cm-1": 132, "symmetry": "A2″ (∥ c)", "relative_intensity": 31, "raman_active": false, "kinetic_energy": "Br 55%, Ba 45%", "motion": "stretches Ba–Br"}, {"frequency_cm-1": 133, "symmetry": "E′ (⊥ c)", "relative_intensity": 38, "raman_active": true, "kinetic_energy": "Br 74%, Ba 26%", "motion": "stretches Ba–Br"}, {"frequency_cm-1": 145, "symmetry": "A1′", "relative_intensity": null, "raman_active": true, "kinetic_energy": "Br 100%"}]}, "structure": {"cell": {"a": 8.482, "c": 4.826}, "sites": [["Ba", "1a", 0, 0, 0], ["Ba", "2d", "1/3", "2/3", 0.5], ["Br", "3f", 0.4093, 0, 0], ["Br", "3g", 0.7435, 0, 0.5]], "relaxed_in": "r²SCAN+rVV10", "starting_structure": "a calculated one from the Materials Cloud three-dimensional crystals database, as copied in the data set Massive Atomic Diversity"}, "ground_state": {"method": "r²SCAN+rVV10", "program": "dft", "energy_above_hull_meV_per_atom": 0, "magnetic_order": "none"}, "notes_on_the_results": {"notes": ["The second strongest line, at 92 cm⁻¹, is 96% as strong as the strongest, so a small error could make them change places.", "The Born charges, as means over directions and each element's atoms, are 2.67 for Ba and −1.34 for Br."]}, "run_times": {"this_property": ["r²SCAN+rVV10 finite-difference Γ-point phonons with their ground state (9 atoms, 45 k-points): 42 s on 16 vCPUs (Intel Xeon).", "r²SCAN DFPT permittivity and Born charges with their ground state (9 atoms, 45 k-points, further k-points of its own for the field's response): 28 s on 4 vCPUs (AMD EPYC).", "Together these used 13 vCPU-minutes."]}}